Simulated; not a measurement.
{"formula": "LiNbCoAl", "space_group": "F-43m", "property": "spin–orbit splittings at the band edges", "method": {"name": "r²SCAN with spin–orbit coupling", "program": "dft", "known_error": "In our tests on 11 semiconductors with no atom heavier than tellurium, r²SCAN's split-off energies were typically 5% under the measured ones (in Carrier and Wei, arXiv:cond-mat/0403409), while its gaps are usually too narrow, and its spin splittings have had only one test against measurement (Sakano et al., arXiv:1205.3005)."}, "notes": ["The bands, and so the gap, were made self-consistent with spin–orbit coupling, with no atom moved.", "The remaining notes are on the crystal's structure and ground state.", "r²SCAN puts the magnetic metals Cr, Fe and Co too low in energy beside many of their compounds, so one that has been made can seem unstable, most of all where that element is among its competing phases.", "In an intermetallic compound, boride, carbide or silicide of a transition metal, the gap in r²SCAN can be too wide as well as too narrow."], "structure": {"cell": {"a": 5.918}, "sites": [["Li", "4a", 0, 0, 0], ["Nb", "4c", 0.25, 0.25, 0.25], ["Co", "4b", 0.5, 0.5, 0.5], ["Al", "4d", 0.75, 0.75, 0.75]], "relaxed_in": "r²SCAN", "starting_structure": "a calculated one from the Open Quantum Materials Database"}, "values": {"r²SCAN_gap_without_the_coupling_eV": 0.69, "r²SCAN_gap_with_the_coupling_eV": 0.65, "valence_top_at": "W", "conduction_bottom_at": "X", "valence_spin_splitting_meV": 71, "conduction_spin_splitting_meV": 0, "conduction_spin_splitting_coefficient_α_eV_Å": "under 0.05"}, "ground_state": {"method": "r²SCAN", "program": "dft", "energy_above_hull_meV_per_atom": 25, "magnetic_order": "none"}, "notes_on_the_results": {"notes": ["Without the coupling, neither edge is a threefold level that lies clear of the other bands, so no split-off energy is given.", "Spins at the valence edge: the band's two branches lie 71 meV apart. The edge is a valley away from the k-points at which time reversal makes them meet, so it has no linear coefficient.", "Spins at the conduction edge: the band's two branches lie within 1 meV of each other. Near X they have no splitting that is linear in k, or one with a coefficient under 0.05 eV Å."]}, "run_times": {"this_property": ["r²SCAN+SOC single point with band energies (4 atoms, 7×7×7 k-mesh, with a search for the band edges over many further k-points): 11 s on 4 vCPUs (Intel Xeon)."]}}